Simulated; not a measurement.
{"step": "RuOF4* + H* → RuOF3* + HF*", "covered_by": "H*, 12 in the cell, or 11.8 a nm²", "face": "Ru(0001)", "about": "Part of a network of reactions for the thermal atomic layer deposition of Ru on itself. The slab was cut from the crystal at rev-vdW-DF2's lattice (a = 2.711, c = 4.276 Å), and is 6.4 Å thick, with its lowest 50% of atoms held. In rev-vdW-DF2's tests of this slab with Cl, CO and an adatom, a finer k-mesh than the energies' moved an energy of adsorption by up to 0.01 eV (0.5%), a wider cell (where the site was the same) by 0.01 eV (0.6%), and more held layers by 0.07 eV (3.3%), where the percentages are of those energies' mean size.", "method": "Plane-wave PAW DFT in our DFT code. rev-vdW-DF2 made the structures and vibrations, from starts that learned potentials proposed, and r²SCAN+rVV10, optB88-vdW and RPBE are single points on those structures. optB88-vdW is close kin to rev-vdW-DF2, so their agreement shows little. RPBE has no dispersion, so it binds large fragments too weakly, to the slab and to each other. A star marks what is adsorbed. Energies are electronic, with no zero-point energy unless they say so. PET-MAD ran with D3 dispersion. The slab is Ru64, with its lowest 32 atoms held, in a cell of 1.02 nm² by 22.5 Å, with a dipole correction. Its k-mesh is 2×2 shifted for structures and 3×3 shifted for energies, which are extrapolated from a Gaussian smearing of 0.2 eV. Each energy had a search for lower electronic states. rev-vdW-DF2's also tested for a magnet, and the other methods have spin only where it found one. In a bond or a structure the slab's atoms are marked (s) and the layer's (l), and z is from the slab's highest atom under the layer alone. Atoms count as bonded within 1.22 times the sum of their covalent radii plus 0.1 Å, and hollows of different stacking aren't told apart. Wavenumbers are with the slab held still, so by the reduced mass the stretch of a bond to one of its atoms is too low, by up to about half where that atom is much the lighter. The layer is held still too, so the stretch of a heavy atom's bond to one of its light atoms can be several times too low. The layer's copies are spectators, and whatever the equation names is added to them. Every structure has that same count, which stay whole on the slab but are arranged anew, and its energy is taken against the layer alone, as its own search arranged it, which needn't be the lowest way. What is added can squeeze the spectators into the rest of a small cell, which can cost more than on a wide face at this coverage. Only a metal atom that is added, bare or in a complex, may bond to spectators, and not if one of its ligands is their like. Any other bond to one counts as another species, and so as another step. Whether such a layer would form, or last at a process's temperature, isn't tested here. Each reactant and product is at its lowest found, in a cell of its own with the whole layer. But RuOF4* was sought by landing the free molecule, so a lower form may lie behind a barrier. A path may pass through such a form, and the values still count from the given one.", "the_layer_alone_in_rev-vdW-DF2": {"copies_by_their_bonds": {"H to 3 Ru": 12}}, "search": "The learned potential PET-MAD began 18 scans and 40 guesses with the bonds half made, and refined the lowest. DFT tried 2 of its lowest paths, and a lower one may exist. Moves between sites, of the spectators too, are taken to be faster than the step.", "known_errors": ["Against 15 barriers of small molecules on Ru, Rh, Ir and NiAl, derived from measurements (three are those of functionals that match molecular beams, one of them RPBE), the mean absolute error was 0.41 eV (46% of the mean size) in rev-vdW-DF2, 0.50 (55%) in r²SCAN+rVV10, 0.35 (39%) in optB88-vdW and 0.16 (18%) in RPBE. On average rev-vdW-DF2 put the 7 from the gas 0.56 eV (77%) too low, the 5 splittings on the surface 0.29 eV (31%) too low and the 3 recombinations 0.28 eV (22%) too high. In rev-vdW-DF2, 29 differences between them of over 0.2 eV (0.87 on average) were 58% off, and 86% had the right sign. So rev-vdW-DF2 missed our pass mark (0.2 eV and 25%, with differences under 50% off and 85% right in sign). RPBE met it. Trends between faces are barely tested. No measured case had a halogen, a precursor or a large ligand, or was on Mo or a silicide.", "In all 26 whole reactions that were checked against tabulated enthalpies (of metal halides, carbonyls and RuO₄), all four methods put the way from the gaseous precursor to the film too far uphill, by a mean 1.6 to 1.9 eV a molecule (47% to 57% of the mean size). Their spread doesn't show this error, and how it's shared among the steps is unknown.", "That check is of clean faces. Among spectators only two values were checked, water's binding among O on Ru and CO's barrier to burning among O on Rh (with 0.44 of a layer, against the measured 0.5), and the mean absolute error was 0.18 eV (20% of the mean size) in rev-vdW-DF2, 0.33 (37%) in r²SCAN+rVV10, 0.18 (21%) in optB88-vdW and 0.27 (30%) in RPBE. These are too few for a pass.", "A lower arrangement may exist. A fragment that is no step's reactant has seldom had such a start.", "Of 161 random states and tops on covered faces, a search twice as long from another seed found one lower by over 0.1 eV for 29 (18%), by 1.12 eV at most, and only a higher one for 25. It found one for 1 of the 2 that had none.", "In 14 random cases with no spin in the narrower cells, VASP's r²SCAN+rVV10 gave the saddles' heights over their two ends within 0.008 eV of this program's on average (1.0% of their mean size), and 0.04 eV at worst."], "outcome": "The top is a saddle that was converged on DFT's forces, with a negative curvature along its mode. DFT relaxations from its two sides gave the structures before and after it. Those could stop at 0.05 eV/Å, so either may be a shelf and no true minimum. It's the highest point of a path of several stages, not all of which DFT followed.", "top_above_the_reactants_eV": {"covered": {"rev-vdW-DF2": 0.89, "r²SCAN+rVV10": 1.09, "optB88-vdW": 0.9, "RPBE": 0.78, "range": "0.31 eV, 34% of their mean size (0.20 eV without RPBE)"}}, "rates": {"about": "By transition-state theory, at kT/h over the highest in free energy of the top and the two sides, with no tunnelling, diffusion or count of equivalent paths. Where two fragments meet, a constant is per site, and is to be multiplied by both coverages. The adsorbate's atoms vibrate harmonically on a rigid slab, with imaginary modes and those under 50 cm⁻¹ raised to that, which understates the entropy of what is loosely bound. They leave out the layer's own vibrations and the entropy of its arrangements. The products apart have no energy here, so no rise to them is counted.", "°C": [200, 300, 400], "forward": {"rev-vdW-DF2_zero_point_change_to_the_top_eV": -0.11, "rev-vdW-DF2_prefactor_over_the_top_at_300_°C_per_s": "4.2e+13", "log10_rate_constant_per_s": {"rev-vdW-DF2": [5.2, 6.7, 7.8], "r²SCAN+rVV10": [3.0, 4.9, 6.3], "optB88-vdW": [5.1, 6.7, 7.8], "RPBE": [6.3, 7.7, 8.6], "range": [3.3, 2.8, 2.3], "range_without_RPBE": [2.2, 1.8, 1.5]}}}, "in_rev-vdW-DF2": {"apart": {"RuOF4*": "Ru to 3 Ru; F to 1 Ru (×3); O to 2 Ru", "H*": "H to 3 Ru"}, "along_the_path": {"before": {"eV_against_the_top_on_the_structures_mesh": -0.48, "parting_Ru1–F2_Å": 2.02, "forming_F2–H7_Å": 2.13, "bonded": "Ru to 3 Ru; F to 1 Ru (×3); O to 2 Ru; H to 2 Ru"}, "top": {"eV_against_the_top_on_the_structures_mesh": 0.0, "parting_Ru1–F2_Å": 2.14, "forming_F2–H7_Å": 1.39, "bonded": "Ru to 3 Ru; F to 1 Ru (×2); O to 1 Ru"}, "after": {"eV_against_the_top_on_the_structures_mesh": -0.48, "parting_Ru1–F2_Å": 2.34, "forming_F2–H7_Å": 0.97, "bonded": "Ru to 3 Ru; F to 1 Ru (×2); O to 1 Ru"}}, "at_the_top": {"bonds_to_the_slab_Å": {"Ru1–Ru(s)": [2.54, 2.63, 2.83], "F3–Ru(s)": [2.19], "F5–Ru(s)": [2.17], "O6–Ru(s)": [1.96]}, "own_bonds_Å": {"Ru1–F2": 2.14, "Ru1–F3": 2.03, "Ru1–F4": 1.88, "Ru1–F5": 1.97, "Ru1–O6": 1.89}, "bader_charge_e": -1.42, "bader_charges_e": {"Ru1": 1.52, "F2": -0.62, "F3": -0.6, "F4": -0.5, "F5": -0.59, "O6": -0.76, "H7": 0.13}, "work_function_eV": {"the_layer_alone": 5.26, "with_it": 6.65}, "wavenumbers_cm-1": "985i 58 83 105 129 141 165 173 225 238 265 286 318 387 417 463 488 504 566 604 848", "to_the_nearest_spectators_Å": ["F5–H(l) 2.23", "O6–H(l) 2.33", "F3–H(l) 2.36"], "structure_Å": "Ru1 0.00 0.00 2.07; F2 0.55 2.04 2.45; F3 -1.87 0.79 2.09; F4 -0.13 0.06 3.95; F5 1.83 -0.73 2.14; O6 -0.62 -1.75 1.74; H7 0.27 2.81 1.33; Ru(s) -1.15 -1.08 -0.03; Ru(s) 1.62 -1.02 0.00; Ru(s) 0.22 1.33 -0.08; Ru(s) -2.44 1.27 0.03; H(l) 3.31 -2.05 1.13; H(l) -2.85 -1.98 1.12; H(l) -3.94 0.46 1.01"}}, "doubts": ["Some of these results are doubtful; see the notes after them."], "notes_on_the_results": {"doubts": ["Past the top the new bond has formed, but the products are still joined. DFT didn't follow the rest of the way, so the barrier may be too low."]}, "run_times": ["a search for a fragment's layers with the learned potential PET-MAD (88 atoms): 776 s on 16 vCPUs (AMD EPYC).", "anneals by molecular dynamics, and relaxations with a learned potential, and not DFT (76 atoms): 118 s on one shared H100.", "relaxations with a learned potential, and not DFT (76 atoms): 1 s on one shared H100.", "rev-vdW-DF2 relaxation of a slab in our DFT code, 4 runs (76 atoms): 24 to 34 s each on 16 vCPUs (AMD EPYC).", "rev-vdW-DF2 single point on a slab in our DFT code, with a search for lower electronic states, 3 runs (76 to 83 atoms): 17 to 348 s each on 16 vCPUs (AMD EPYC, Intel Xeon).", "a search for a fragment's poses with the learned potential PET-MAD (70 atoms): 624 s on 16 vCPUs (AMD EPYC).", "a search for a step's saddles with the learned potential PET-MAD, 2 runs (71 to 83 atoms): 2,585 to 6,522 s each on 16 vCPUs (AMD EPYC, Intel Xeon).", "a search for a fragment's poses among spectators with the learned potential PET-MAD (82 atoms): 752 s on 16 vCPUs (Intel Xeon).", "rev-vdW-DF2 search for a saddle and its ends in our DFT code, with the learned potential PET-MAD choosing the steps (83 atoms): 901 s on 16 vCPUs (Intel Xeon).", "r²SCAN+rVV10 single point on a slab in our DFT code, with a search for lower electronic states, 2 runs (76 to 83 atoms): 101 to 285 s each on 16 vCPUs (AMD EPYC, Intel Xeon).", "optB88-vdW single point on a slab in our DFT code, with a search for lower electronic states, 2 runs (76 to 83 atoms): 32 to 80 s each on 16 vCPUs (AMD EPYC, Intel Xeon).", "RPBE single point on a slab in our DFT code, with a search for lower electronic states, 2 runs (76 to 83 atoms): 26 to 37 s each on 16 vCPUs (AMD EPYC).", "rev-vdW-DF2 force constants of an adsorbate by finite differences in our DFT code, 2 runs (83 atoms): 196 to 666 s each on 16 vCPUs (AMD EPYC, Intel Xeon)."]}